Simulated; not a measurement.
{"formula": "Rb2KF6", "space_group": "Pm", "property": "effective masses", "method": {"name": "r²SCAN without spin–orbit coupling or phonons, as the bare bands' conductivity masses, averaged over each edge's carriers at 300 K", "program": "The DFT code and BoltzTraP2 26.3.1"}, "notes": ["A carrier's mass is the harmonic mean over directions.", "The distance to the next band is the least at one k-point, among the states within 0.1 eV of the edge.", "A density-of-states mass is that of one band with both spins which would hold as many carriers.", "The moments are held in their order, which a real crystal may have lost at 300 K. Another order, even of nearly the same energy, can halve or double a heavy mass.", "Values are capped at 50 mₑ. A heavier mass is only rough, and the interpolation's noise can make it far too light.", "Coordinates of k are in the reciprocal axes of the conventional cell.", "The remaining notes are on the crystal's structure and ground state.", "Where the moments lie on non-metals, the gap in r²SCAN can be far narrower than a hybrid functional's.", "r²SCAN can choose the wrong magnetic order, or give one to a crystal that really has none."], "caution": "Some of these results are doubtful; see the notes after them.", "values": {"electron_mass_mₑ": 5.5, "electron_masses_by_direction_mₑ": {"normal to the ab plane": 2.0, "along b": 33, "along a": "over 50"}, "electron_density_of_states_mass_mₑ": 5.6, "effective_density_of_conduction_states_at_300_K_per_cm3": 3.3e+20, "conduction_bottom_at": "zone-boundary point k = (0, 0, 0.5)", "distance_to_the_next_conduction_band_of_its_spin_eV": 0.37, "distance_to_the_conduction_bottom_of_the_other_spin_eV": 0.34, "hole_mass_mₑ": 8.0, "hole_masses_by_direction_mₑ": {"normal to the ab plane": 2.9, "along b": "over 50", "along a": "over 50"}, "hole_density_of_states_mass_mₑ": 21, "effective_density_of_valence_states_at_300_K_per_cm3": 2.3e+21, "valence_top_at": "zone-boundary point k = (0, 0.5, 0.5)", "distance_to_the_next_valence_band_of_its_spin_eV": 0.0, "distance_to_the_valence_top_of_the_other_spin_eV": 0.01}, "structure": {"cell": {"a": 7.035, "b": 3.692, "c": 7.724, "beta": 116.92}, "sites": [["Rb", "1a", 0, 0, 0], ["Rb", "1a", 0.3281, 0, 0.6574], ["K", "1a", 0.6624, 0, 0.3261], ["F", "1b", 0.2187, 0.5, 0.877], ["F", "1b", 0.3464, 0.5, 0.162], ["F", "1b", 0.526, 0.5, 0.5063], ["F", "1b", 0.6693, 0.5, 0.7907], ["F", "1b", 0.8253, 0.5, 0.1717], ["F", "1b", 0.982, 0.5, 0.4561]], "relaxed_in": "r²SCAN", "starting_structure": "a calculated one from the Alexandria database"}, "ground_state": {"method": "r²SCAN", "program": "dft", "energy_above_hull_meV_per_atom": 46, "magnetic_order": "ferrimagnetic"}, "notes_on_the_results": {"notes": ["Electrons, whose edge lies at the zone-boundary point k = (0, 0, 0.5): 1.98 mₑ normal to the ab plane, 33.3 along b and 75 along a, with a harmonic mean of 5.47. Their density-of-states mass, that of one band with both spins which would hold as many carriers as all their valleys do, is 5.62 mₑ. At the edge's own wavevector, the next band of its spin lies 0.52 eV higher. Among the states within 0.1 eV of the edge, that vertical distance falls to about 0.37 eV. The other spin's edge lies about 0.34 eV higher.", "Holes, whose edge lies at the zone-boundary point k = (0, 0.5, 0.5): 2.94 mₑ normal to the ab plane, 57 along b and 63 along a, with a harmonic mean of 8.04. Their density-of-states mass, that of one band with both spins which would hold as many carriers as all their valleys do, is 20.6 mₑ. At the edge's own wavevector, the next band of its spin lies 0.09 eV lower. Among the states within 0.1 eV of the edge, that vertical distance falls to zero. The other spin's edge lies about 0.01 eV lower.", "The gap of these bands, 2.30 eV, is well under HSE06's, 3.93, so their edges may be other states than the real ones, or have other shapes.", "The remaining notes are on the crystal's structure and ground state.", "The crystal's relaxation began in space group Cmmm with 9 atoms in the primitive cell, and didn't keep that symmetry.", "Against the structure on which the magnetic orders were first compared, the lowest one's relaxation shifts atoms by up to 0.37 Å."], "on_the_method": {"known_error": "We have no test on magnets or on bands as narrow as its electrons' and holes', whose masses depend strongly on the functional, and whose real carriers often hop as small polarons."}}, "run_times": {"this_property": ["r²SCAN single point with band energies, 5 runs (9 atoms, 200 k-points, spin-polarised): from 24 s (bands at 91 k-points) to 40 s (bands at 320 k-points) on 16 vCPUs (Intel Xeon), summing to 2.9 min.", "BoltzTraP2, band interpolation and Boltzmann transport (9 atoms, 13 bands, 619 irreducible k-points): 17 s on 4 vCPUs (AMD EPYC).", "Together these used 48 vCPU-minutes."]}}